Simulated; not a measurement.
{"formula": "Ni2Ta9S6", "space_group": "P-62m", "property": "dilute substitutional solute", "of": {"solute": "Mn"}, "method": {"name": "r²SCAN supercell, relaxed in a fixed cell and corrected for its strain", "program": "dft", "known_error": "In pure non-magnetic metals, plain r²SCAN missed 22 measured heats of solution by 0.13 eV on average and up to 0.5, 32 changes of volume by 0.6 Å³ and up to 3.8, with transition metals' the worst, and 18 bindings with a vacancy by 0.07 eV and up to 0.2, and all three heats at saturation were 0.3 to 0.7 eV too high; no compound was checked."}, "notes": ["One atom of Mn took the place of one of Ni or Ta or S in a supercell of 51 atoms that repeats every 10.1 Å, and the atoms were relaxed in the fixed cell. Each of five unlike sites was calculated.", "An element's sites are numbered in the order in which the structure lists them.", "The values leave out spin–orbit coupling."], "structure": {"cell": {"a": 10.145, "c": 3.387}, "sites": [["Ni", "2c", "1/3", "2/3", 0], ["Ta", "3f", 0.4538, 0, 0], ["Ta", "6k", 0.199, 0.737, 0.5], ["S", "3f", 0.7037, 0, 0], ["S", "3g", 0.2712, 0, 0.5]], "relaxed_in": "r²SCAN", "starting_structure": "a calculated one from the Materials Project"}, "values": {"replaces": "Ni", "heat_of_solution_from_its_element_eV": 0.28, "chemical_potential_of_the_replaced_atom_for_that_heat_from_its_element_eV": -0.58, "heat_of_solution_at_saturation_eV": 0.46, "change_of_volume_Å3_per_solute_atom": 1.6}, "ground_state": {"method": "r²SCAN", "program": "dft", "energy_above_hull_meV_per_atom": 0, "magnetic_order": "none"}, "notes_on_the_results": {"notes": ["Its heat of solution on Ni is 0.28 eV, counted from antiferromagnetic δ-Mn (space group Im-3m, lower in r²SCAN than its usual form). That is for the growth of the host that favours the solute most, with a chemical potential, counted from the element at 0 K, of −0.58 eV for Ni, in equilibrium with solid Ta₃S₂ from the Materials Project. The heat would be 0.62 eV on Ta2, 1.33 eV on Ta1, 1.37 eV on S1 and 2.60 eV on S2, in the growth that favours each. So those differences needn't be site preferences. The Mn prefers the site of Ni to that of Ta2 by 0.54 eV where the host is grown poorest in Ni or S, and the site of Ni to that of Ta2 by 0.11 eV where it is poorest in Ta. At saturation the heat on Ni is 0.46 eV, with chemical potentials, counted from the elements at 0 K, of −0.18 eV for Mn and −0.58 eV for Ni, in equilibrium with solid Ta₃S₂ from the Materials Project, solid MnS from the Materials Project and solid Ta₂Ni from the Materials Project. The higher the heat at saturation, the less dissolves.", "With the Mn on Ni, relaxing moves the nearest atoms: 9 Ta by under 0.01 Å on average. The Mn stays on the site, and as nearest neighbours has 9 Ta at 2.46 to 3.03 Å. By the cell's stress and the host's bulk modulus, each atom of Mn would swell the crystal by 1.6 Å³, or 9% of a mean atom's volume. The Mn has next to no moment.", "On Ta2 the Mn would change the volume by −1.1 Å³, has a moment of 3.64 μB, and has 3 S at 2.37 to 2.48 Å and 2 Ni at 2.44 Å. On Ta1 it would change the volume by −1.0 Å³, has a moment of 3.44 μB, and has 3 S at 2.42 to 2.59 Å and 2 Ni at 2.99 Å. On S1 it would change the volume by −3.4 Å³, ends 0.80 Å off the site, has a moment of 4.12 μB, and has 5 Ta at 2.87 to 3.21 Å and 4 S at 2.97 Å. On S2 it would change the volume by −2.7 Å³, ends 0.56 Å off the site, has a moment of 3.73 μB, and has 4 Ta at 2.62 to 2.91 Å and 4 S at 3.11 Å.", "No site between the atoms was calculated. Each cell was relaxed again after the Mn had been pushed 0.3 Å off its place, so that no symmetry could hold it. That gained no more than 0.02 eV. A lower form may still have been missed. Zero-point motion and the entropy of vibrations are left out."]}, "run_times": {"this_property": ["Choice of a supercell: 3 s on 16 vCPUs (AMD EPYC).", "r²SCAN single point, 13 runs: from 21 s (17 atoms, 648 k-points) to 7.6 min (51 atoms, 6×6×6 k-mesh, spin-polarised) on 16 vCPUs (AMD EPYC), summing to 28 min.", "r²SCAN relaxation in a fixed cell, 21 runs (51 atoms, 3×3×3 k-mesh): from 32 s (5 steps) to 3.0 min (spin-polarised, 6 steps) on 16 vCPUs (AMD EPYC), summing to 32 min.", "Together these used 16 vCPU-hours.", "Its runs, timed or not, include those on the perfect crystal, but not any shared ones behind its elements' energies and its competing phases."]}}